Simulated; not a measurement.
{"formula": "K2PaF7", "space_group": "C2/c", "property": "refractive index and optical absorption", "method": {"name": "r²SCAN with spin–orbit coupling, by independent particles, with the shift that would give HSE06's gap without the coupling, and without excitons, local fields or phonons", "program": "dft", "known_error": "In our tests it missed 15 measured gaps of compounds of Tl, Pb or Bi by 0.4 eV on average, mostly too low, and eight refractive indices were 4% too high."}, "notes": ["Each transition is smeared by 0.1 eV, which limits how well an onset is placed.", "r²SCAN misplaces the f levels of Pa, so the transitions from or to them are unreliable.", "The remaining notes are on the crystal's structure and ground state.", "Few compounds of Pa have been made, so a missing competing phase is likelier than usual.", "Where empty 5f levels set the gap, that in r²SCAN can be far narrower than a hybrid functional's, and we haven't tested it against measurement.", "With spin–orbit coupling a gap in r²SCAN is usually too narrow, so it needn't be nearer the real one than the gap without."], "structure": {"cell": {"a": 13.697, "b": 6.71, "c": 8.14, "beta": 125.32}, "sites": [["K", "8f", 0.1758, 0.008, 0.2479], ["Pa", "4e", 0, 0.5243, 0.25], ["F", "4e", 0, 0.8516, 0.25], ["F", "8f", 0.0766, 0.3647, 0.068], ["F", "8f", 0.1142, 0.2768, 0.4342], ["F", "8f", 0.1783, 0.3828, 0.8539]], "relaxed_in": "r²SCAN", "starting_structure": "a measured one from the Crystallography Open Database"}, "values": {"refractive_index_at_long_wavelengths": 1.54, "electronic_permittivity": 2.37, "refractive_index_at_589_nm": 1.55, "refractive_index_at_589_nm_by_polarisation": {"at 6° from c": 1.53, "along b": 1.56, "nearly perpendicular to the bc plane": 1.57}, "birefringence_at_long_wavelengths": 0.035, "birefringence_at_589_nm": 0.037, "abbe_number": 58, "onset_of_direct_absorption_at_1_per_μm_eV": 6.05, "onset_above_band_gap_eV": 0.01, "onset_of_direct_absorption_at_10_per_μm_eV": 6.36, "direct_absorption_at_589_nm_per_μm": 0, "efficiency_of_an_ideal_solar_cell_0.5_μm_thick_by_direct_absorption_percent": 0.0}, "ground_state": {"method": "r²SCAN", "program": "dft", "energy_above_hull_meV_per_atom": 0, "magnetic_order": "none"}, "notes_on_the_results": {"notes": ["Every transition is moved up by 1.73 eV, which without the coupling would make the least direct gap 6.36 eV, as in HSE06. The coupling narrows r²SCAN's least direct gap by 0.31 eV, to 4.32 eV, which the shift makes 6.05 eV. It narrows r²SCAN's band gap by 0.32 eV, and the same change turns the 6.36 eV in HSE06 into 6.05 eV.", "The polarisations' onsets lie close together: their spread, from where one reaches 1 per μm to where all do, is 0.05 eV.", "Up to 13 eV, the mean ε₂, smoothed, has a peak of 1.8 at 7.8 eV.", "Without the coupling, by the same functional and shift, absorption would reach 1 per μm at 6.39 eV, which is 0.03 eV above its band gap of 6.36 eV; the index at 589 nm would be 1.56; the Abbe number would be 56.3; a film's efficiency would be 0.0%."]}, "run_times": {"this_property": ["r²SCAN single point (20 atoms, 36 k-points): 11 s on 4 vCPUs (AMD EPYC).", "HSE06 single point with band energies (20 atoms, 3×3×3 k-mesh, bands at 9 k-points): 2.3 min on 16 vCPUs (AMD EPYC).", "r²SCAN+SOC single point with band energies (20 atoms, 36 k-points, with a search for the band edges over many further k-points): 5.2 min on 16 vCPUs (AMD EPYC).", "r²SCAN+SOC single point with independent-particle optics (20 atoms, 36 k-points, 972-point k-mesh for the optics, 176 empty bands): 26 min on 32 vCPUs (AMD EPYC).", "r²SCAN single point with independent-particle optics (20 atoms, 36 k-points, 972-point k-mesh for the optics, 88 empty bands): 2.6 min on 16 vCPUs (AMD EPYC).", "r²SCAN single point with independent-particle optics (20 atoms, 60 k-points, 88 empty bands): 15 min on 4 vCPUs (AMD EPYC).", "Together these used 17 vCPU-hours."]}}